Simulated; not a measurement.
{"formula": "K2SrOsO5", "space_group": "Immm", "property": "magnetic ground state among collinear orders", "method": {"name": "r²SCAN", "program": "dft", "known_error": "On insulators without a U in our tests, it told rightly whether a magnet has a net moment or is an antiferromagnet in 124 of 135, missed measured ordered moments by 0.4 μB on average, and gave an order to 9 of 22 that really have none. Its competing phases and elements may have used any of our builds. Put on one zero, their energies agreed within 0.13 meV per atom in nine of ten, but about one magnetic run in fifty ended in another state."}, "notes": ["The moments are spins alone, and a site's is that within a sphere whose radius is about 0.4 of its atom's shortest bond. That holds only a third to three quarters of a 4d or 5d ion's spin.", "A label such as O2 counts that element's sites, in the structure's order.", "The values with spin–orbit coupling rest on a further run, with no atom moved and the spins started along c. All the others leave it out.", "The ground state's two gaps alone don't show whether spin–orbit coupling has inverted the bands.", "The magnetic orders were compared without spin–orbit coupling, which is strong on Os, and can change which is lowest."], "caution": "Some of these results are doubtful; see the notes after them.", "values": {"magnetic_order": "antiferromagnetic", "kind_of_order_is_decided_in_this_method": true, "net_moment_μB_per_formula_unit": 0.0, "site_moments_μB": {"Os": [0.73, -0.73], "O2": [0.06, -0.06]}, "with_spin_orbit": {"sizes_of_spin_moments_μB": {"Os": 0.68}}, "without_it_on_the_same_k_points": {"sizes_of_spin_moments_μB": {"Os": 0.73}}, "list_of_orders": [{"order": "the ground state's order (spins opposed in all of the Os–Os pairs at 3.79 Å, all at 5.73 Å and half at 7.20 Å)", "energy_meV_per_magnetic_atom": -75}, {"order": "spins opposed in all of the Os–Os pairs at 3.79 Å, half at 5.73 Å and half at 7.20 Å", "energy_meV_per_magnetic_atom": -72}, {"order": "spins opposed in all of the Os–Os pairs at 3.79 Å, none at 5.73 Å and half at 7.20 Å", "energy_meV_per_magnetic_atom": -71}, {"order": "spins opposed in none of the Os–Os pairs at 3.79 Å, none at 5.73 Å and all at 7.20 Å", "energy_meV_per_magnetic_atom": -0.3}, {"order": "parallel spins", "energy_meV_per_magnetic_atom": 0}]}, "structure": {"cell": {"a": 3.82, "b": 5.685, "c": 12.626}, "sites": [["K", "4i", 0, 0, 0.2816], ["Sr", "2b", 0, 0.5, 0.5], ["Os", "2d", 0.5, 0, 0.5], ["O", "2c", 0.5, 0.5, 0], ["O", "8l", 0, 0.2587, 0.1054]], "relaxed_in": "r²SCAN", "starting_structure": "a calculated one from the Alexandria database"}, "ground_state": {"method": "r²SCAN", "program": "dft", "energy_above_hull_meV_per_atom": 34}, "notes_on_the_results": {"notes": ["By their coarse meshes of k-points, the list's energies can be several meV off.", "Spins are opposed in all of the Os–Os pairs at 3.82 Å. The spins form alternating (110) layers, 3.2 Å apart. The pairs that O bridges at over 140° are Os–O–Os at 3.82 Å (180°), all opposed.", "This is the lowest state found from seven collinear starts. The list's distances and energies, per Os, are from rougher runs with fewer k-points, on the structure relaxed from parallel spins. With the two compared states relaxed and with the full k-points, this state lies 84 meV per Os below parallel spins. The list leaves out further states, from +17.9 up.", "Without a U, the gap in r²SCAN of a compound with moments on an open d shell can be several times too narrow."]}}